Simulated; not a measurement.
{"material": "amorphous Si₆₉Ba₃₁ oxynitride with 50% N", "nominal_atomic_percent": {"Ba": 13.18, "N": 28.74, "O": 28.74, "Si": 29.34}, "how_its_cells_were_made": "The learned potential PET-MAD-S 1.6 cooled 6 melts of about 100 atoms (starting temperature 3800 to 4200 K) at 84 to 93 K/ps, with its pressure corrected to DFT's, to 45% of their starting temperature, and then to 300 K in a few ps. VASP, in r²SCAN+rVV10 without spin, then relaxed each glass's atoms and volume at 0 K. Springs kept the hot anions from pairing. So fast a quench leaves more disorder than a real glass has, and the composition may really crystallise or unmix.", "cell": "Number 5 of 6. One cell's values scatter about the glass's.", "atoms_in_the_cell": {"Ba": 13, "N": 28, "O": 29, "Si": 29}, "structure": {"method": "A learned potential's quench, last relaxed in r²SCAN+rVV10 by our DFT code.", "cubic_cell_side_angstrom": 11.538, "positions_angstrom": {"Ba": [[0.7, 5.11, 10.24], [3.2, 4.78, 5.73], [10.25, 10.8, 9.99], [6.97, 9.89, 2.16], [7.0, 2.71, 3.04], [1.44, 9.33, 0.56], [10.06, 2.3, 7.27], [1.78, 11.3, 6.56], [4.84, 10.53, 9.96], [5.13, 1.77, 6.19], [4.18, 7.01, 8.94], [3.67, 1.58, 1.19], [1.62, 5.61, 2.23]], "N": [[7.42, 2.79, 10.38], [11.46, 9.74, 7.52], [9.65, 3.39, 3.26], [3.76, 3.6, 10.94], [7.43, 1.75, 7.67], [9.86, 10.04, 5.02], [6.26, 0.66, 0.68], [5.39, 6.1, 6.75], [7.64, 11.51, 9.76], [3.88, 6.33, 0.07], [0.02, 10.38, 2.76], [7.04, 10.72, 4.92], [10.12, 1.59, 11.29], [8.83, 8.25, 9.98], [9.29, 8.22, 7.13], [7.64, 5.67, 10.41], [4.26, 7.42, 4.46], [4.26, 10.84, 5.58], [7.42, 4.4, 7.95], [9.79, 3.94, 9.54], [6.16, 8.05, 10.97], [9.0, 1.22, 4.73], [8.93, 11.08, 7.13], [2.4, 0.41, 3.59], [5.94, 4.44, 0.97], [0.26, 1.57, 4.05], [11.43, 3.78, 1.01], [8.72, 3.87, 0.73]], "O": [[10.05, 5.81, 2.28], [5.21, 3.06, 8.66], [4.95, 1.01, 3.52], [2.42, 2.24, 5.71], [2.24, 8.7, 8.67], [11.34, 7.55, 9.01], [11.2, 7.42, 0.65], [0.78, 1.04, 1.43], [9.34, 6.12, 8.15], [4.27, 9.96, 3.02], [7.9, 6.01, 5.85], [2.23, 11.48, 10.46], [0.48, 0.99, 8.6], [6.15, 10.95, 7.52], [6.26, 3.91, 5.43], [1.17, 2.35, 10.77], [1.14, 7.28, 6.77], [8.39, 7.39, 0.91], [1.24, 5.74, 4.65], [9.73, 8.42, 2.76], [2.52, 8.01, 2.45], [5.81, 8.7, 6.45], [3.82, 9.0, 11.52], [2.98, 4.59, 8.49], [2.96, 1.92, 8.9], [2.56, 3.25, 3.24], [0.17, 8.21, 4.5], [5.18, 7.88, 2.0], [10.49, 6.17, 5.72]], "Si": [[4.8, 7.77, 0.39], [10.18, 2.04, 3.94], [5.23, 7.39, 5.74], [9.7, 7.72, 8.74], [8.6, 11.22, 5.3], [1.66, 1.22, 9.68], [7.28, 4.39, 0.01], [10.74, 9.31, 3.74], [10.02, 4.22, 1.85], [0.84, 8.39, 7.97], [3.68, 3.36, 9.28], [4.56, 4.83, 0.14], [4.0, 11.3, 3.96], [9.29, 2.98, 10.87], [5.82, 10.3, 5.98], [9.19, 6.68, 6.49], [0.77, 0.28, 2.94], [7.71, 7.41, 10.91], [6.85, 2.94, 8.65], [7.57, 0.13, 8.07], [1.99, 2.07, 4.17], [6.69, 5.05, 6.48], [9.89, 7.28, 1.57], [0.04, 2.18, 0.45], [7.16, 1.06, 10.92], [8.54, 5.0, 9.1], [0.4, 6.87, 5.36], [9.99, 9.73, 6.71], [3.95, 8.3, 3.06]]}}, "density": {"method": "The volume that VASP's r²SCAN+rVV10 gave after the learned potential's quench.", "known_error": "It was 4% from the measured density (root mean square) in 45 oxide glasses and dense films.", "g_per_cm3": 3.74}, "thermal_conductivity": {"method": "Calculated by the harmonic theory of Allen and Feldman, in r²SCAN+rVV10 without spin, by our plane-wave PAW DFT code. That relaxed the cell's atoms again at its volume, to 0.003 eV/Å, and found its force constants by perturbation theory, at 500 eV and Γ. They were interpolated to 4×4×4 wavevectors, with the long-ranged forces of the Born charges. A mode's diffusivity sums its couplings to the others by the heat flux, and we gave that sum's delta function a Gaussian's standard deviation of 1.4 meV, which is four spacings of the lower half of the modes. The modes have Bose–Einstein statistics, and the structure is frozen at every temperature. Anharmonicity, the long free paths of sound waves, any electrons' heat and a film's interfaces are left out.", "known_error": "It usually reads low, and it failed its check on films. For about 55 bulk oxide glasses at room temperature, it gave a median 0.8 of the measured value, and 0.65 to 1.1 for eight in ten. About a quarter of those were measured as diffusivities, which we multiplied by our own heat capacities. For 19 oxide and nitride films the median was 0.8 too, but that range was 0.5 to 1.6, and it predicted the changes between one laboratory's films no better than assuming none. In–Zn and In–Ga–Zn oxides read 0.45 to 0.75, and no oxide of Hf or Zr could be checked. Other temperatures are nearly unchecked, and the cold values can be much lower still, as Si₃N₄'s was at 100 K.", "cautions": ["Some of these results are doubtful; see the notes after them."], "at_300_k_w_per_m_k": 0.605, "along_x_y_and_z_at_300_k_w_per_m_k": [0.561, 0.663, 0.592], "by_temperature_w_per_m_k": {"100 K": 0.317, "150 K": 0.426, "200 K": 0.505, "250 K": 0.563, "300 K": 0.605, "400 K": 0.663, "500 K": 0.698, "600 K": 0.721}, "notes_on_the_results": {"cautions": ["In this cell, some interpolated modes away from Γ are imaginary, and are left out."]}}, "dielectric_response": {"method": "Perturbation theory in r²SCAN+rVV10 by our DFT code, on a shifted 2×2×2 mesh, with the ions' part from the harmonic modes at Γ. One soft mode can dominate that part in a cell.", "known_error": "These weren't themselves checked against measurements. In 356 oxide cells both constants were a median 2% above those of a method in VASP, whose static constant erred by about 25% against measured oxides. That one was 1.6 to 1.8 times too high for five of nine films with much La or Zr, and only 0.4 to 0.6 of the four highest measured constants, those of Nb₂O₅, SrTa₂O₆, LaLuO₃ and a bismuth borate.", "electronic_dielectric_constant": 3.3, "static_dielectric_constant": 10.8, "mean_born_charges_e": {"Ba": 2.65, "N": -2.28, "O": -1.98, "Si": 3.0}}, "run_times": ["r²SCAN+rVV10 relaxation, perturbation theory with a field and Allen–Feldman sums in our DFT code (99 atoms): 438 s on 16 vCPUs (AMD EPYC)."]}